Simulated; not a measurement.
{"material": "amorphous Y₀.₈Ga₀.₂O₁.₅ on 4H-SiC", "family": "amorphous insulators on GaN and silicon carbide", "design": {"channel": "4H-SiC", "host": "Y", "guest": "Ga", "share": 0.2, "nitrogen": 0}, "what": "one periodic stack of amorphous Y₀.₈Ga₀.₂O₁.₅ and 4H-SiC(0001), with two interfaces", "formula": "Ga8Y32C120H24O72Si120", "method": "Quenched from the melt with the learned potential PET-MAD, and partly relaxed in r²SCAN with the channel's inner planes held. The barriers use this stack's line-up, HSE06 edges for the channel, and dielectric-dependent PBE0 edges for the vibrating glass. The channel is two mirrored halves, whose backs are capped with hydrogen and face each other across a gap.", "check_against_measurements": {"summary": "Barriers for holes were compared with 18 photoemission values from three groups, mostly of simple oxides on GaN. A change of insulator within one group's values was 0.63 eV off, against 1.03 eV for predicting no change, but among the metal oxides alone it was hardly better than predicting no change. Barriers for electrons failed the same check (1.6 eV off, no better than no change), and oxynitrides, the interface's own dipole and the other properties are unchecked.", "properties": {"barrier for holes": {"bar": "missed, with an error in a change of 0.63 eV, where 0.5 was allowed and predicting no change gives 1.03", "least_change_taken_as_resolved": "0.65 eV"}}, "failed": {"barrier for electrons": "an error in a change of 1.63 eV, against a bar of 0.50 and 1.60 for predicting no change"}}, "known_limit": "Against 12 measured cases on GaN and SiC, ten of this method's conduction edges were within about 0.8 eV, as often high as low. MgO's was about 3 eV too low, and that of an oxide of Al and Ti 1.5 eV too high. So a change in the barrier for electrons between insulators was no better than predicting none.", "caveats": ["By our own rule, a cell is partly crystallised if its cations' strongest Bragg peak is over half a perfect crystal's. Glassy ones have 0.15 to 0.4 of it, and some lie between.", "The hybrid's gaps of these glasses can miss those of real films by about 2 eV either way. Silica's is 9.9 eV against a measured 8.9 (Afanas'ev and Stesmans, 2000), and MgO's barriers on GaN are 2.3 eV for holes and 0.1 for electrons, against a measured 1.2 and 2.8 (Supardan and colleagues, 2019)."], "quench_ps": 13.8, "partly_crystallised": false, "strongest_bragg_peak_of_the_cations": 0.201, "barriers_ev": {"electrons": 0.117, "holes": 2.281}, "r2scan_gap_at_one_k_point_ev": 2.484, "largest_force_left_ev_angstrom": 0.085, "structure_from_learned_potential": {"lattice_angstrom": [[9.228, 5.328, 0.0], [-9.228, 5.328, 0.0], [0.0, 0.0, 45.745]], "sites_fractional": [["Si", 0.0003, 0.4979, 0.6005], ["Si", 0.1648, 0.834, 0.6012], ["Si", 0.9998, 0.0024, 0.5969], ["Si", 0.1701, 0.3354, 0.6004], ["Si", 0.3352, 0.6696, 0.6003], ["Si", 0.3295, 0.1649, 0.5998], ["Si", 0.5006, 0.4958, 0.5995], ["Si", 0.6642, 0.8319, 0.5973], ["Si", 0.4977, 0.9994, 0.6012], ["Si", 0.6683, 0.3328, 0.6005], ["Si", 0.8322, 0.6623, 0.5961], ["Si", 0.8329, 0.1675, 0.5994], ["C", 0.1662, 0.6674, 0.5871], ["C", 0.3313, 0.9984, 0.5866], ["C", 0.1667, 0.1682, 0.5851], ["C", 0.3357, 0.5022, 0.5863], ["C", 0.4995, 0.8349, 0.5856], ["C", 0.4995, 0.33, 0.5859], ["C", 0.665, 0.6649, 0.5848], ["C", 0.8313, 0.9999, 0.5849], ["C", 0.6649, 0.1651, 0.5863], ["C", 0.8344, 0.497, 0.5852], ["C", 0.0004, 0.8335, 0.5851], ["C", 0.0013, 0.3332, 0.586], ["Si", 0.1665, 0.6668, 0.5449], ["Si", 0.3331, 0.9996, 0.5447], ["Si", 0.167, 0.1674, 0.544], ["Si", 0.3336, 0.5004, 0.5446], ["Si", 0.4997, 0.8338, 0.5441], ["Si", 0.4998, 0.3324, 0.5445], ["Si", 0.6657, 0.6661, 0.5436], ["Si", 0.8328, 0.0003, 0.5436], ["Si", 0.6659, 0.1663, 0.5447], ["Si", 0.8335, 0.4988, 0.544], ["Si", 0.0009, 0.8335, 0.5438], ["Si", 0.0003, 0.3335, 0.5445], ["C", 0.1667, 0.5, 0.5304], ["C", 0.3333, 0.8333, 0.5304], ["C", 0.1667, 1.0, 0.5304], ["C", 0.3333, 0.3333, 0.5304], ["C", 0.5, 0.6667, 0.5304], ["C", 0.5, 0.1667, 0.5304], ["C", 0.6667, 0.5, 0.5304], ["C", 0.8333, 0.8333, 0.5304], ["C", 0.6667, 1.0, 0.5304], ["C", 0.8333, 0.3333, 0.5304], ["C", 0.0, 0.6667, 0.5304], ["C", 0.0, 0.1667, 0.5304], ["Si", 0.1667, 0.5, 0.489], ["Si", 0.3333, 0.8333, 0.489], ["Si", 0.1667, 1.0, 0.489], ["Si", 0.3333, 0.3333, 0.489], ["Si", 0.5, 0.6667, 0.489], ["Si", 0.5, 0.1667, 0.489], ["Si", 0.6667, 0.5, 0.489], ["Si", 0.8333, 0.8333, 0.489], ["Si", 0.6667, 1.0, 0.489], ["Si", 0.8333, 0.3333, 0.489], ["Si", 0.0, 0.6667, 0.489], ["Si", 0.0, 0.1667, 0.489], ["C", 0.1667, 0.6667, 0.4752], ["C", 0.3333, 0.0, 0.4752], ["C", 0.1667, 0.1667, 0.4752], ["C", 0.3333, 0.5, 0.4752], ["C", 0.5, 0.8333, 0.4752], ["C", 0.5, 0.3333, 0.4752], ["C", 0.6667, 0.6667, 0.4752], ["C", 0.8333, 0.0, 0.4752], ["C", 0.6667, 0.1667, 0.4752], ["C", 0.8333, 0.5, 0.4752], ["C", 0.0, 0.8333, 0.4752], ["C", 0.0, 0.3333, 0.4752], ["Si", 0.1667, 0.6667, 0.4339], ["Si", 0.3333, 0.0, 0.4339], ["Si", 0.1667, 0.1667, 0.4339], ["Si", 0.3333, 0.5, 0.4339], ["Si", 0.5, 0.8333, 0.4339], ["Si", 0.5, 0.3333, 0.4339], ["Si", 0.6667, 0.6667, 0.4339], ["Si", 0.8333, 0.0, 0.4339], ["Si", 0.6667, 0.1667, 0.4339], ["Si", 0.8333, 0.5, 0.4339], ["Si", 0.0, 0.8333, 0.4339], ["Si", 0.0, 0.3333, 0.4339], ["C", 1.0, 0.5, 0.4203], ["C", 0.1667, 0.8333, 0.4203], ["C", 0.0, 0.0, 0.4203], ["C", 0.1667, 0.3333, 0.4203], ["C", 0.3333, 0.6667, 0.4203], ["C", 0.3333, 0.1667, 0.4203], ["C", 0.5, 0.5, 0.4203], ["C", 0.6667, 0.8333, 0.4203], ["C", 0.5, 1.0, 0.4203], ["C", 0.6667, 0.3333, 0.4203], ["C", 0.8333, 0.6667, 0.4203], ["C", 0.8333, 0.1667, 0.4203], ["Si", 1.0, 0.5, 0.3789], ["Si", 0.1667, 0.8333, 0.3789], ["Si", 0.0, 0.0, 0.3789], ["Si", 0.1667, 0.3333, 0.3789], ["Si", 0.3333, 0.6667, 0.3789], ["Si", 0.3333, 0.1667, 0.3789], ["Si", 0.5, 0.5, 0.3789], ["Si", 0.6667, 0.8333, 0.3789], ["Si", 0.5, 1.0, 0.3789], ["Si", 0.6667, 0.3333, 0.3789], ["Si", 0.8333, 0.6667, 0.3789], ["Si", 0.8333, 0.1667, 0.3789], ["C", 0.1667, 0.6667, 0.3651], ["C", 0.3333, 0.0, 0.3651], ["C", 0.1667, 0.1667, 0.3651], ["C", 0.3333, 0.5, 0.3651], ["C", 0.5, 0.8333, 0.3651], ["C", 0.5, 0.3333, 0.3651], ["C", 0.6667, 0.6667, 0.3651], ["C", 0.8333, 0.0, 0.3651], ["C", 0.6667, 0.1667, 0.3651], ["C", 0.8333, 0.5, 0.3651], ["C", 0.0, 0.8333, 0.3651], ["C", 0.0, 0.3333, 0.3651], ["H", 0.1667, 0.6667, 0.3417], ["H", 0.3333, 0.0, 0.3417], ["H", 0.1667, 0.1667, 0.3417], ["H", 0.3333, 0.5, 0.3417], ["H", 0.5, 0.8333, 0.3417], ["H", 0.5, 0.3333, 0.3417], ["H", 0.6667, 0.6667, 0.3417], ["H", 0.8333, 0.0, 0.3417], ["H", 0.6667, 0.1667, 0.3417], ["H", 0.8333, 0.5, 0.3417], ["H", 0.0, 0.8333, 0.3417], ["H", 0.0, 0.3333, 0.3417], ["Si", 0.0039, 0.5013, 1.0], ["Si", 0.1603, 0.8339, 0.0004], ["Si", 0.999, 0.0042, 0.002], ["Si", 0.169, 0.3383, 0.0001], ["Si", 0.3379, 0.6742, 0.9992], ["Si", 0.3337, 0.1665, 0.9997], ["Si", 0.5002, 0.5029, 0.9994], ["Si", 0.6683, 0.8398, 0.9999], ["Si", 0.5013, 0.0035, 0.9989], ["Si", 0.6699, 0.3397, 0.9992], ["Si", 0.8319, 0.6717, 0.0018], ["Si", 0.8374, 0.1704, 0.9977], ["C", 0.168, 0.6702, 0.0131], ["C", 0.332, 0.9991, 0.0131], ["C", 0.1686, 0.1705, 0.0136], ["C", 0.335, 0.5049, 0.0133], ["C", 0.5016, 0.8387, 0.0135], ["C", 0.5011, 0.3356, 0.013], ["C", 0.6648, 0.6695, 0.014], ["C", 0.834, 0.0056, 0.014], ["C", 0.6696, 0.1709, 0.012], ["C", 0.8364, 0.5043, 0.0133], ["C", 0.9985, 0.8371, 0.0148], ["C", 0.0007, 0.3344, 0.0135], ["Si", 0.1671, 0.6673, 0.0548], ["Si", 0.3333, 0.9996, 0.0548], ["Si", 0.1672, 0.1676, 0.0551], ["Si", 0.3338, 0.5011, 0.0548], ["Si", 0.5001, 0.8343, 0.0548], ["Si", 0.5003, 0.3337, 0.0547], ["Si", 0.6658, 0.6669, 0.0551], ["Si", 0.8332, 0.0014, 0.0551], ["Si", 0.6674, 0.1673, 0.0543], ["Si", 0.8337, 0.5003, 0.0549], ["Si", 0.9999, 0.8339, 0.0558], ["Si", 0.9997, 0.333, 0.0549], ["C", 0.1667, 0.5, 0.0687], ["C", 0.3333, 0.8333, 0.0687], ["C", 0.1667, 1.0, 0.0687], ["C", 0.3333, 0.3333, 0.0687], ["C", 0.5, 0.6667, 0.0687], ["C", 0.5, 0.1667, 0.0687], ["C", 0.6667, 0.5, 0.0687], ["C", 0.8333, 0.8333, 0.0687], ["C", 0.6667, 1.0, 0.0687], ["C", 0.8333, 0.3333, 0.0687], ["C", 0.0, 0.6667, 0.0687], ["C", 0.0, 0.1667, 0.0687], ["Si", 0.1667, 0.5, 0.1101], ["Si", 0.3333, 0.8333, 0.1101], ["Si", 0.1667, 1.0, 0.1101], ["Si", 0.3333, 0.3333, 0.1101], ["Si", 0.5, 0.6667, 0.1101], ["Si", 0.5, 0.1667, 0.1101], ["Si", 0.6667, 0.5, 0.1101], ["Si", 0.8333, 0.8333, 0.1101], ["Si", 0.6667, 1.0, 0.1101], ["Si", 0.8333, 0.3333, 0.1101], ["Si", 0.0, 0.6667, 0.1101], ["Si", 0.0, 0.1667, 0.1101], ["C", 0.1667, 0.6667, 0.1239], ["C", 0.3333, 0.0, 0.1239], ["C", 0.1667, 0.1667, 0.1239], ["C", 0.3333, 0.5, 0.1239], ["C", 0.5, 0.8333, 0.1239], ["C", 0.5, 0.3333, 0.1239], ["C", 0.6667, 0.6667, 0.1239], ["C", 0.8333, 0.0, 0.1239], ["C", 0.6667, 0.1667, 0.1239], ["C", 0.8333, 0.5, 0.1239], ["C", 0.0, 0.8333, 0.1239], ["C", 0.0, 0.3333, 0.1239], ["Si", 0.1667, 0.6667, 0.1651], ["Si", 0.3333, 0.0, 0.1651], ["Si", 0.1667, 0.1667, 0.1651], ["Si", 0.3333, 0.5, 0.1651], ["Si", 0.5, 0.8333, 0.1651], ["Si", 0.5, 0.3333, 0.1651], ["Si", 0.6667, 0.6667, 0.1651], ["Si", 0.8333, 0.0, 0.1651], ["Si", 0.6667, 0.1667, 0.1651], ["Si", 0.8333, 0.5, 0.1651], ["Si", 0.0, 0.8333, 0.1651], ["Si", 0.0, 0.3333, 0.1651], ["C", 1.0, 0.5, 0.1788], ["C", 0.1667, 0.8333, 0.1788], ["C", 0.0, 0.0, 0.1788], ["C", 0.1667, 0.3333, 0.1788], ["C", 0.3333, 0.6667, 0.1788], ["C", 0.3333, 0.1667, 0.1788], ["C", 0.5, 0.5, 0.1788], ["C", 0.6667, 0.8333, 0.1788], ["C", 0.5, 1.0, 0.1788], ["C", 0.6667, 0.3333, 0.1788], ["C", 0.8333, 0.6667, 0.1788], ["C", 0.8333, 0.1667, 0.1788], ["Si", 1.0, 0.5, 0.2202], ["Si", 0.1667, 0.8333, 0.2202], ["Si", 0.0, 0.0, 0.2202], ["Si", 0.1667, 0.3333, 0.2202], ["Si", 0.3333, 0.6667, 0.2202], ["Si", 0.3333, 0.1667, 0.2202], ["Si", 0.5, 0.5, 0.2202], ["Si", 0.6667, 0.8333, 0.2202], ["Si", 0.5, 1.0, 0.2202], ["Si", 0.6667, 0.3333, 0.2202], ["Si", 0.8333, 0.6667, 0.2202], ["Si", 0.8333, 0.1667, 0.2202], ["C", 0.1667, 0.6667, 0.234], ["C", 0.3333, 0.0, 0.234], ["C", 0.1667, 0.1667, 0.234], ["C", 0.3333, 0.5, 0.234], ["C", 0.5, 0.8333, 0.234], ["C", 0.5, 0.3333, 0.234], ["C", 0.6667, 0.6667, 0.234], ["C", 0.8333, 0.0, 0.234], ["C", 0.6667, 0.1667, 0.234], ["C", 0.8333, 0.5, 0.234], ["C", 0.0, 0.8333, 0.234], ["C", 0.0, 0.3333, 0.234], ["H", 0.1667, 0.6667, 0.2573], ["H", 0.3333, 0.0, 0.2573], ["H", 0.1667, 0.1667, 0.2573], ["H", 0.3333, 0.5, 0.2573], ["H", 0.5, 0.8333, 0.2573], ["H", 0.5, 0.3333, 0.2573], ["H", 0.6667, 0.6667, 0.2573], ["H", 0.8333, 0.0, 0.2573], ["H", 0.6667, 0.1667, 0.2573], ["H", 0.8333, 0.5, 0.2573], ["H", 0.0, 0.8333, 0.2573], ["H", 0.0, 0.3333, 0.2573], ["O", 0.2281, 0.9498, 0.7741], ["Y", 0.4089, 0.3215, 0.9295], ["O", 0.2432, 0.3641, 0.9087], ["O", 0.8713, 0.1032, 0.6919], ["O", 0.9519, 0.5475, 0.7515], ["Y", 0.3573, 0.8751, 0.7983], ["O", 0.9129, 0.8204, 0.6806], ["O", 0.1352, 0.8316, 0.964], ["O", 0.669, 0.8281, 0.6346], ["Y", 0.4252, 0.0921, 0.8584], ["O", 0.1197, 0.1402, 0.7932], ["O", 0.6847, 0.472, 0.692], ["Y", 0.0124, 0.3203, 0.6653], ["O", 0.347, 0.6855, 0.636], ["Ga", 0.1008, 0.0378, 0.8793], ["O", 0.2472, 0.8872, 0.8359], ["O", 0.3432, 0.0576, 0.6897], ["Ga", 0.6335, 0.2499, 0.786], ["Y", 0.6729, 0.1917, 0.9335], ["O", 0.6693, 0.6323, 0.8468], ["O", 0.0711, 0.0007, 0.7274], ["O", 0.7794, 0.9994, 0.7524], ["Y", 0.8905, 0.5655, 0.6697], ["O", 0.8334, 0.9042, 0.8196], ["Y", 0.7313, 0.4911, 0.7375], ["O", 0.5007, 0.3323, 0.8518], ["O", 0.8085, 0.2571, 0.7931], ["Y", 0.3197, 0.9588, 0.9326], ["O", 0.2406, 0.5697, 0.687], ["Y", 0.5002, 0.3018, 0.6656], ["O", 0.9464, 0.0663, 0.8897], ["O", 0.9937, 0.0035, 0.9656], ["Y", 0.1358, 0.5479, 0.7277], ["O", 0.1485, 0.0226, 0.9182], ["Y", 0.7204, 0.0109, 0.799], ["O", 0.5014, 0.5028, 0.9633], ["O", 0.1686, 0.3422, 0.9642], ["Y", 0.7956, 0.1926, 0.7293], ["O", 0.5849, 0.0336, 0.7086], ["O", 0.4752, 0.1669, 0.9099], ["O", 0.1588, 0.8386, 0.6379], ["Y", 0.4363, 0.5883, 0.6675], ["O", 0.6758, 0.3399, 0.636], ["Ga", 0.4663, 0.8217, 0.8702], ["O", 0.573, 0.5005, 0.903], ["Y", 0.0542, 0.7922, 0.7467], ["O", 0.2031, 0.621, 0.7921], ["Y", 0.5201, 0.8274, 0.7383], ["Y", 0.1311, 0.7053, 0.8668], ["Y", 0.2001, 0.5328, 0.9331], ["O", 0.3057, 0.8052, 0.7329], ["O", 0.5872, 0.7769, 0.8919], ["O", 0.8349, 0.6849, 0.9659], ["Y", 0.0747, 0.9359, 0.8159], ["O", 0.3442, 0.2608, 0.753], ["O", 0.4734, 0.1456, 0.8093], ["Ga", 0.8307, 0.8223, 0.6467], ["O", 0.6729, 0.8477, 0.9649], ["O", 0.8599, 0.7527, 0.914], ["Y", 0.6424, 0.6913, 0.9334], ["O", 0.9898, 0.9946, 0.6331], ["O", 0.5023, 0.0125, 0.9628], ["O", 0.5507, 0.9528, 0.8395], ["O", 0.8335, 0.1658, 0.6353], ["O", 0.0128, 0.497, 0.9641], ["Y", 0.9488, 0.5133, 0.7999], ["Y", 0.6647, 0.0014, 0.6661], ["O", 0.2298, 0.1296, 0.8498], ["Y", 0.1448, 0.0065, 0.6687], ["O", 0.3419, 0.6819, 0.9634], ["O", 0.39, 0.4816, 0.8147], ["O", 0.9214, 0.3951, 0.7003], ["O", 0.847, 0.1737, 0.9609], ["O", 0.4939, 0.9902, 0.6372], ["Ga", 0.3216, 0.3924, 0.7291], ["O", 0.5411, 0.7626, 0.7878], ["Ga", 0.3581, 0.5894, 0.7883], ["O", 0.7879, 0.3745, 0.9047], ["Ga", 0.1282, 0.151, 0.7538], ["O", 0.9517, 0.7263, 0.7951], ["O", 0.3113, 0.6354, 0.8647], ["Y", 0.7152, 0.4675, 0.8679], ["O", 0.627, 0.2585, 0.7446], ["Y", 0.2805, 0.7939, 0.6729], ["O", 0.6837, 0.3538, 0.963], ["O", 0.9967, 0.4917, 0.6367], ["Ga", 0.9952, 0.8624, 0.9426], ["Y", 0.7185, 0.6792, 0.7981], ["O", 0.3154, 0.1594, 0.6356], ["O", 0.5061, 0.4867, 0.6353], ["Y", 0.4083, 0.0642, 0.7353], ["Y", 0.0316, 0.1691, 0.9324], ["O", 0.5992, 0.7874, 0.6943], ["O", 0.9304, 0.5367, 0.8466], ["O", 0.332, 0.157, 0.9643], ["O", 0.1774, 0.3391, 0.6358], ["Y", 0.8863, 0.5511, 0.9346], ["O", 0.0074, 0.8518, 0.8629], ["O", 0.3691, 0.568, 0.7469], ["O", 0.1168, 0.3077, 0.7363], ["O", 0.3675, 0.8976, 0.8903], ["Y", 0.8329, 0.8954, 0.7167], ["Y", 0.3553, 0.2677, 0.807], ["O", 0.5415, 0.0069, 0.7698], ["O", 0.0995, 0.6491, 0.913], ["O", 0.0787, 0.7133, 0.6983], ["O", 0.7923, 0.7166, 0.7473], ["Y", 0.4356, 0.5114, 0.8647], ["Y", 0.797, 0.847, 0.8672], ["O", 0.3789, 0.387, 0.6926], ["O", 0.8286, 0.6618, 0.632], ["O", 0.6837, 0.4504, 0.7897]]}, "structure_after_r2scan": {"lattice_angstrom": [[9.228, 5.328, 0.0], [-9.228, 5.328, 0.0], [0.0, 0.0, 45.745]], "sites_fractional": [["Si", 0.0, 0.4966, 0.6004], ["Si", 0.1648, 0.8327, 0.6008], ["Si", 0.9994, 0.0009, 0.5968], ["Si", 0.1695, 0.3336, 0.6002], ["Si", 0.3351, 0.6681, 0.6002], ["Si", 0.3292, 0.1634, 0.5996], ["Si", 0.5001, 0.4945, 0.5994], ["Si", 0.6643, 0.8306, 0.5972], ["Si", 0.4976, 0.9979, 0.6011], ["Si", 0.6677, 0.3312, 0.6004], ["Si", 0.832, 0.6612, 0.5962], ["Si", 0.8324, 0.1657, 0.5993], ["C", 0.1662, 0.6661, 0.5871], ["C", 0.3316, 0.9975, 0.5865], ["C", 0.1663, 0.1668, 0.5851], ["C", 0.3352, 0.5008, 0.5862], ["C", 0.4995, 0.8335, 0.5856], ["C", 0.4991, 0.3289, 0.5859], ["C", 0.6649, 0.6637, 0.5848], ["C", 0.8313, 0.9987, 0.5848], ["C", 0.6648, 0.1641, 0.5863], ["C", 0.8341, 0.4961, 0.5852], ["C", 1.0, 0.8322, 0.585], ["C", 0.0008, 0.3319, 0.586], ["Si", 0.1665, 0.6666, 0.5449], ["Si", 0.3331, 0.9994, 0.5448], ["Si", 0.1668, 0.167, 0.544], ["Si", 0.3336, 0.5001, 0.5446], ["Si", 0.4998, 0.8335, 0.5442], ["Si", 0.4997, 0.332, 0.5445], ["Si", 0.6656, 0.6657, 0.5437], ["Si", 0.8327, 0.0, 0.5437], ["Si", 0.6658, 0.166, 0.5447], ["Si", 0.8335, 0.4985, 0.5441], ["Si", 0.0008, 0.8332, 0.5438], ["Si", 0.0002, 0.3332, 0.5445], ["C", 0.1667, 0.5, 0.5304], ["C", 0.3333, 0.8333, 0.5304], ["C", 0.1667, 1.0, 0.5304], ["C", 0.3333, 0.3333, 0.5304], ["C", 0.5, 0.6667, 0.5304], ["C", 0.5, 0.1667, 0.5304], ["C", 0.6667, 0.5, 0.5304], ["C", 0.8333, 0.8333, 0.5304], ["C", 0.6667, 1.0, 0.5304], ["C", 0.8333, 0.3333, 0.5304], ["C", 0.0, 0.6667, 0.5304], ["C", 0.0, 0.1667, 0.5304], ["Si", 0.1667, 0.5, 0.489], ["Si", 0.3333, 0.8333, 0.489], ["Si", 0.1667, 1.0, 0.489], ["Si", 0.3333, 0.3333, 0.489], ["Si", 0.5, 0.6667, 0.489], ["Si", 0.5, 0.1667, 0.489], ["Si", 0.6667, 0.5, 0.489], ["Si", 0.8333, 0.8333, 0.489], ["Si", 0.6667, 1.0, 0.489], ["Si", 0.8333, 0.3333, 0.489], ["Si", 0.0, 0.6667, 0.489], ["Si", 0.0, 0.1667, 0.489], ["C", 0.1667, 0.6667, 0.4752], ["C", 0.3333, 0.0, 0.4752], ["C", 0.1667, 0.1667, 0.4752], ["C", 0.3333, 0.5, 0.4752], ["C", 0.5, 0.8333, 0.4752], ["C", 0.5, 0.3333, 0.4752], ["C", 0.6667, 0.6667, 0.4752], ["C", 0.8333, 0.0, 0.4752], ["C", 0.6667, 0.1667, 0.4752], ["C", 0.8333, 0.5, 0.4752], ["C", 0.0, 0.8333, 0.4752], ["C", 0.0, 0.3333, 0.4752], ["Si", 0.1667, 0.6667, 0.4339], ["Si", 0.3333, 0.0, 0.4339], ["Si", 0.1667, 0.1667, 0.4339], ["Si", 0.3333, 0.5, 0.4339], ["Si", 0.5, 0.8333, 0.4339], ["Si", 0.5, 0.3333, 0.4339], ["Si", 0.6667, 0.6667, 0.4339], ["Si", 0.8333, 0.0, 0.4339], ["Si", 0.6667, 0.1667, 0.4339], ["Si", 0.8333, 0.5, 0.4339], ["Si", 0.0, 0.8333, 0.4339], ["Si", 0.0, 0.3333, 0.4339], ["C", 1.0, 0.5, 0.4203], ["C", 0.1667, 0.8333, 0.4203], ["C", 0.0, 0.0, 0.4203], ["C", 0.1667, 0.3333, 0.4203], ["C", 0.3333, 0.6667, 0.4203], ["C", 0.3333, 0.1667, 0.4203], ["C", 0.5, 0.5, 0.4203], ["C", 0.6667, 0.8333, 0.4203], ["C", 0.5, 1.0, 0.4203], ["C", 0.6667, 0.3333, 0.4203], ["C", 0.8333, 0.6667, 0.4203], ["C", 0.8333, 0.1667, 0.4203], ["Si", 1.0, 0.5, 0.3789], ["Si", 0.1667, 0.8333, 0.3789], ["Si", 0.0, 0.0, 0.3789], ["Si", 0.1667, 0.3333, 0.3789], ["Si", 0.3333, 0.6667, 0.3789], ["Si", 0.3333, 0.1667, 0.3789], ["Si", 0.5, 0.5, 0.3789], ["Si", 0.6667, 0.8333, 0.3789], ["Si", 0.5, 1.0, 0.3789], ["Si", 0.6667, 0.3333, 0.3789], ["Si", 0.8333, 0.6667, 0.3789], ["Si", 0.8333, 0.1667, 0.3789], ["C", 0.1667, 0.6667, 0.3651], ["C", 0.3333, 0.0, 0.3651], ["C", 0.1667, 0.1667, 0.3651], ["C", 0.3333, 0.5, 0.3651], ["C", 0.5, 0.8333, 0.3651], ["C", 0.5, 0.3333, 0.3651], ["C", 0.6667, 0.6667, 0.3651], ["C", 0.8333, 0.0, 0.3651], ["C", 0.6667, 0.1667, 0.3651], ["C", 0.8333, 0.5, 0.3651], ["C", 0.0, 0.8333, 0.3651], ["C", 0.0, 0.3333, 0.3651], ["H", 0.1667, 0.6667, 0.3417], ["H", 0.3333, 0.0, 0.3417], ["H", 0.1667, 0.1667, 0.3417], ["H", 0.3333, 0.5, 0.3417], ["H", 0.5, 0.8333, 0.3417], ["H", 0.5, 0.3333, 0.3417], ["H", 0.6667, 0.6667, 0.3417], ["H", 0.8333, 0.0, 0.3417], ["H", 0.6667, 0.1667, 0.3417], ["H", 0.8333, 0.5, 0.3417], ["H", 0.0, 0.8333, 0.3417], ["H", 0.0, 0.3333, 0.3417], ["Si", 0.0034, 0.5004, 0.0], ["Si", 0.1602, 0.833, 0.0004], ["Si", 0.9985, 0.0028, 0.0019], ["Si", 0.1681, 0.337, 0.0], ["Si", 0.3372, 0.6731, 0.9991], ["Si", 0.3331, 0.1655, 0.9995], ["Si", 0.4995, 0.5018, 0.9994], ["Si", 0.6678, 0.8389, 0.9997], ["Si", 0.5007, 0.0023, 0.999], ["Si", 0.669, 0.3387, 0.9992], ["Si", 0.8315, 0.6706, 0.0017], ["Si", 0.8371, 0.1693, 0.9978], ["C", 0.1676, 0.6695, 0.0131], ["C", 0.3317, 0.9985, 0.0131], ["C", 0.1681, 0.1695, 0.0135], ["C", 0.3344, 0.5038, 0.0131], ["C", 0.5013, 0.8378, 0.0135], ["C", 0.5005, 0.3347, 0.0129], ["C", 0.6645, 0.6686, 0.0138], ["C", 0.8337, 0.0044, 0.0139], ["C", 0.6692, 0.1702, 0.012], ["C", 0.8359, 0.5035, 0.0132], ["C", 0.9983, 0.8362, 0.0148], ["C", 0.0004, 0.3338, 0.0135], ["Si", 0.1671, 0.6672, 0.0547], ["Si", 0.333, 0.9992, 0.0547], ["Si", 0.167, 0.1673, 0.0549], ["Si", 0.3336, 0.5008, 0.0546], ["Si", 0.5, 0.834, 0.0547], ["Si", 0.5001, 0.3335, 0.0546], ["Si", 0.6657, 0.6667, 0.055], ["Si", 0.8331, 0.0011, 0.055], ["Si", 0.6674, 0.1671, 0.0542], ["Si", 0.8337, 0.5002, 0.0548], ["Si", 0.9997, 0.8338, 0.0556], ["Si", 0.9996, 0.3327, 0.0548], ["C", 0.1667, 0.5, 0.0687], ["C", 0.3333, 0.8333, 0.0687], ["C", 0.1667, 1.0, 0.0687], ["C", 0.3333, 0.3333, 0.0687], ["C", 0.5, 0.6667, 0.0687], ["C", 0.5, 0.1667, 0.0687], ["C", 0.6667, 0.5, 0.0687], ["C", 0.8333, 0.8333, 0.0687], ["C", 0.6667, 1.0, 0.0687], ["C", 0.8333, 0.3333, 0.0687], ["C", 0.0, 0.6667, 0.0687], ["C", 0.0, 0.1667, 0.0687], ["Si", 0.1667, 0.5, 0.1101], ["Si", 0.3333, 0.8333, 0.1101], ["Si", 0.1667, 1.0, 0.1101], ["Si", 0.3333, 0.3333, 0.1101], ["Si", 0.5, 0.6667, 0.1101], ["Si", 0.5, 0.1667, 0.1101], ["Si", 0.6667, 0.5, 0.1101], ["Si", 0.8333, 0.8333, 0.1101], ["Si", 0.6667, 1.0, 0.1101], ["Si", 0.8333, 0.3333, 0.1101], ["Si", 0.0, 0.6667, 0.1101], ["Si", 0.0, 0.1667, 0.1101], ["C", 0.1667, 0.6667, 0.1239], ["C", 0.3333, 0.0, 0.1239], ["C", 0.1667, 0.1667, 0.1239], ["C", 0.3333, 0.5, 0.1239], ["C", 0.5, 0.8333, 0.1239], ["C", 0.5, 0.3333, 0.1239], ["C", 0.6667, 0.6667, 0.1239], ["C", 0.8333, 0.0, 0.1239], ["C", 0.6667, 0.1667, 0.1239], ["C", 0.8333, 0.5, 0.1239], ["C", 0.0, 0.8333, 0.1239], ["C", 0.0, 0.3333, 0.1239], ["Si", 0.1667, 0.6667, 0.1651], ["Si", 0.3333, 0.0, 0.1651], ["Si", 0.1667, 0.1667, 0.1651], ["Si", 0.3333, 0.5, 0.1651], ["Si", 0.5, 0.8333, 0.1651], ["Si", 0.5, 0.3333, 0.1651], ["Si", 0.6667, 0.6667, 0.1651], ["Si", 0.8333, 0.0, 0.1651], ["Si", 0.6667, 0.1667, 0.1651], ["Si", 0.8333, 0.5, 0.1651], ["Si", 0.0, 0.8333, 0.1651], ["Si", 0.0, 0.3333, 0.1651], ["C", 1.0, 0.5, 0.1788], ["C", 0.1667, 0.8333, 0.1788], ["C", 0.0, 0.0, 0.1788], ["C", 0.1667, 0.3333, 0.1788], ["C", 0.3333, 0.6667, 0.1788], ["C", 0.3333, 0.1667, 0.1788], ["C", 0.5, 0.5, 0.1788], ["C", 0.6667, 0.8333, 0.1788], ["C", 0.5, 1.0, 0.1788], ["C", 0.6667, 0.3333, 0.1788], ["C", 0.8333, 0.6667, 0.1788], ["C", 0.8333, 0.1667, 0.1788], ["Si", 1.0, 0.5, 0.2202], ["Si", 0.1667, 0.8333, 0.2202], ["Si", 0.0, 0.0, 0.2202], ["Si", 0.1667, 0.3333, 0.2202], ["Si", 0.3333, 0.6667, 0.2202], ["Si", 0.3333, 0.1667, 0.2202], ["Si", 0.5, 0.5, 0.2202], ["Si", 0.6667, 0.8333, 0.2202], ["Si", 0.5, 1.0, 0.2202], ["Si", 0.6667, 0.3333, 0.2202], ["Si", 0.8333, 0.6667, 0.2202], ["Si", 0.8333, 0.1667, 0.2202], ["C", 0.1667, 0.6667, 0.234], ["C", 0.3333, 0.0, 0.234], ["C", 0.1667, 0.1667, 0.234], ["C", 0.3333, 0.5, 0.234], ["C", 0.5, 0.8333, 0.234], ["C", 0.5, 0.3333, 0.234], ["C", 0.6667, 0.6667, 0.234], ["C", 0.8333, 0.0, 0.234], ["C", 0.6667, 0.1667, 0.234], ["C", 0.8333, 0.5, 0.234], ["C", 0.0, 0.8333, 0.234], ["C", 0.0, 0.3333, 0.234], ["H", 0.1667, 0.6667, 0.2573], ["H", 0.3333, 0.0, 0.2573], ["H", 0.1667, 0.1667, 0.2573], ["H", 0.3333, 0.5, 0.2573], ["H", 0.5, 0.8333, 0.2573], ["H", 0.5, 0.3333, 0.2573], ["H", 0.6667, 0.6667, 0.2573], ["H", 0.8333, 0.0, 0.2573], ["H", 0.6667, 0.1667, 0.2573], ["H", 0.8333, 0.5, 0.2573], ["H", 0.0, 0.8333, 0.2573], ["H", 0.0, 0.3333, 0.2573], ["O", 0.2286, 0.9467, 0.774], ["Y", 0.412, 0.3206, 0.9298], ["O", 0.2476, 0.3655, 0.9085], ["O", 0.8704, 0.1001, 0.692], ["O", 0.9517, 0.5447, 0.7512], ["Y", 0.3576, 0.873, 0.7989], ["O", 0.9119, 0.8196, 0.6807], ["O", 0.1355, 0.83, 0.9639], ["O", 0.6696, 0.8271, 0.6346], ["Y", 0.4232, 0.0886, 0.8587], ["O", 0.1184, 0.137, 0.7934], ["O", 0.6839, 0.4679, 0.6921], ["Y", 0.0112, 0.3162, 0.6649], ["O", 0.3472, 0.683, 0.6359], ["Ga", 0.0993, 0.0336, 0.8794], ["O", 0.2453, 0.8841, 0.8361], ["O", 0.3436, 0.0583, 0.6898], ["Ga", 0.6329, 0.2476, 0.7863], ["Y", 0.673, 0.1889, 0.9341], ["O", 0.6695, 0.6285, 0.8469], ["O", 0.0698, 0.9972, 0.7281], ["O", 0.7782, 0.9972, 0.7525], ["Y", 0.8887, 0.5609, 0.6694], ["O", 0.8323, 0.8999, 0.8197], ["Y", 0.7304, 0.4888, 0.7375], ["O", 0.4988, 0.3284, 0.8519], ["O", 0.8078, 0.254, 0.7929], ["Y", 0.3201, 0.9572, 0.933], ["O", 0.2392, 0.5665, 0.6868], ["Y", 0.4988, 0.2982, 0.6654], ["O", 0.9465, 0.0641, 0.8894], ["O", 0.9937, 0.0019, 0.9654], ["Y", 0.1352, 0.5443, 0.7274], ["O", 0.1482, 0.0186, 0.918], ["Y", 0.7205, 0.0084, 0.7991], ["O", 0.5011, 0.5018, 0.9632], ["O", 0.1673, 0.3399, 0.964], ["Y", 0.7945, 0.1902, 0.7293], ["O", 0.5845, 0.0327, 0.7086], ["O", 0.4757, 0.1637, 0.9098], ["O", 0.1589, 0.8369, 0.6377], ["Y", 0.4357, 0.5857, 0.6674], ["O", 0.6741, 0.3371, 0.6361], ["Ga", 0.4643, 0.8187, 0.8704], ["O", 0.5763, 0.4994, 0.9031], ["Y", 0.0556, 0.7893, 0.7464], ["O", 0.2045, 0.6205, 0.7921], ["Y", 0.5189, 0.8252, 0.7384], ["Y", 0.1296, 0.7007, 0.8667], ["Y", 0.1989, 0.5308, 0.9335], ["O", 0.3038, 0.8019, 0.7323], ["O", 0.5847, 0.7722, 0.8918], ["O", 0.8345, 0.6833, 0.9656], ["Y", 0.073, 0.9321, 0.8158], ["O", 0.3441, 0.2585, 0.7533], ["O", 0.4727, 0.1423, 0.8094], ["Ga", 0.8306, 0.8207, 0.6467], ["O", 0.6724, 0.8468, 0.9647], ["O", 0.8599, 0.7535, 0.9138], ["Y", 0.6424, 0.69, 0.9338], ["O", 0.9895, 0.9927, 0.6331], ["O", 0.5019, 0.0111, 0.9628], ["O", 0.5498, 0.951, 0.8398], ["O", 0.8324, 0.1626, 0.6352], ["O", 0.0119, 0.4963, 0.964], ["Y", 0.9495, 0.5102, 0.7997], ["Y", 0.6636, 0.9997, 0.6659], ["O", 0.2281, 0.1257, 0.8498], ["Y", 0.1455, 0.0041, 0.668], ["O", 0.341, 0.6808, 0.9633], ["O", 0.3901, 0.4786, 0.8149], ["O", 0.9207, 0.3913, 0.7002], ["O", 0.8472, 0.1725, 0.961], ["O", 0.494, 0.9886, 0.6371], ["Ga", 0.3218, 0.3898, 0.7294], ["O", 0.5412, 0.7601, 0.7878], ["Ga", 0.3587, 0.5872, 0.7886], ["O", 0.7872, 0.3705, 0.9046], ["Ga", 0.1287, 0.1488, 0.754], ["O", 0.9516, 0.7231, 0.7948], ["O", 0.3107, 0.6332, 0.8638], ["Y", 0.7143, 0.4639, 0.8678], ["O", 0.6261, 0.2565, 0.745], ["Y", 0.2791, 0.7898, 0.6724], ["O", 0.6823, 0.3523, 0.9628], ["O", 0.9963, 0.4892, 0.6366], ["Ga", 0.9948, 0.8597, 0.9428], ["Y", 0.7186, 0.6756, 0.7984], ["O", 0.3152, 0.1574, 0.6354], ["O", 0.5055, 0.4854, 0.6352], ["Y", 0.4086, 0.0622, 0.7353], ["Y", 0.0314, 0.1667, 0.9326], ["O", 0.5965, 0.7866, 0.6944], ["O", 0.9289, 0.534, 0.8463], ["O", 0.332, 0.1555, 0.9641], ["O", 0.1764, 0.3367, 0.6357], ["Y", 0.8838, 0.5472, 0.9347], ["O", 0.0061, 0.8485, 0.8627], ["O", 0.3682, 0.5649, 0.7472], ["O", 0.1167, 0.3041, 0.736], ["O", 0.3643, 0.8934, 0.8904], ["Y", 0.8326, 0.8937, 0.7169], ["Y", 0.3536, 0.2639, 0.8076], ["O", 0.5398, 0.0032, 0.7699], ["O", 0.0963, 0.6447, 0.9127], ["O", 0.0772, 0.7107, 0.6978], ["O", 0.7898, 0.7136, 0.7474], ["Y", 0.4344, 0.5083, 0.8653], ["Y", 0.7957, 0.8432, 0.8675], ["O", 0.3786, 0.3852, 0.6927], ["O", 0.8285, 0.6604, 0.6321], ["O", 0.685, 0.4485, 0.7898]]}, "definitions": "The barrier for holes is the channel's valence edge less the insulator's, and that for electrons is the insulator's conduction edge less the channel's. By our own rule, the glass's valence edge passes over one filled level for every 20 anions, which in oxides usually puts it 0.2 to 0.7 eV under the highest, and with nitrogen can put it further. Its conduction edge passes over up to as many empty levels that are spread over fewer than ten atoms.", "run_times": ["r²SCAN and HSE06 on the channel's crystal (8 atoms): 8 s on 16 vCPUs (Intel Xeon).", "melt, quench and vibrations of the glass with PET-MAD, 6 runs (100 atoms): 1,269 to 1,953 s each on 4 vCPUs (AMD EPYC).", "r²SCAN relaxation of the glass in the DFT code, 6 runs (100 atoms): 99 to 642 s each on 16 vCPUs (AMD EPYC, Intel Xeon).", "levels of the glass in the DFT code, once with HSE06 and twice with dielectric-dependent PBE0, 6 runs (100 atoms): 203 to 307 s each on 16 vCPUs (AMD EPYC).", "melt and quench of the insulator on the channel with PET-MAD, 10 runs (280 atoms): 1,130 to 2,402 s each on 16 vCPUs (AMD EPYC).", "r²SCAN relaxation of the stack in the DFT code, 10 runs (376 atoms): 203 to 528 s each on 16 vCPUs (AMD EPYC, Intel Xeon)."]}